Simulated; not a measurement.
{"material": "amorphous Ga₂₉In₂₉Sn₂₈Hf₁₄ oxide", "family": "amorphous oxide semiconductors", "design": {"base": "Ga", "second": "In", "second_percent": 29, "third": "Hf", "third_percent": 14, "fourth": "Sn", "fourth_percent": 28}, "nominal_atomic_percent": {"Ga": 10.7, "Hf": 5.17, "In": 10.7, "O": 63.1, "Sn": 10.33}, "method": "One cell of this glass, which learned potentials quenched from the melt and DFT then relaxed. One cell's values scatter about the glass's. Springs kept the hot anions from pairing. So fast a quench leaves more disorder than a real glass has, and the composition may really crystallise or unmix. VASP then calculated the cells in r²SCAN+rVV10 at one k-point, without spin. A cell counts as relaxed if no force is over 0.15 eV/Å. A learned potential proposes how the ions follow a strain or a field, and directions in which it slides are pinned. That can leave one cell's modulus a fifth too high. The moduli are Voigt's averages, an upper bound. Neighbours are counted within 1.32 times the cation's usual distance to its three nearest anions, and their means are over the cations. The mean bond length averages each kind of bond's median. The formation energy is from the elements' crystals and molecules, whose runs had their own cutoff and k-meshes, with no correction. The electrons' responses are plain r²SCAN's. The spectrum is of independent electrons on a finer mesh, with the empty bands raised by HSE06's shift. Tauc's line is fitted where α is 30,000 to 200,000 per cm, and no gap is given where it ends well below the cells' lowest transitions. The index is at 633 nm, from ε∞ in a finite field, with that spectrum's dispersion.", "check_against_measurements": {"summary": "Against measurements on dense films and bulk glasses of oxides and oxynitrides, this method's mean error, and its root-mean-square error in a change, were: density 1% low and 5% (45 cases); Young's modulus 18% low and 21% (29 cases); index 1% high and 3% (34 cases); dielectric constant κ 3% low and 37% (76 cases); Tauc gap 13% low and 23% (31 cases, and 1 with no value). Over amorphous materials of all sorts, they were 1% high and 2% for 50 bond lengths, and 1% high and 13% for 53 coordination numbers. No formation energy or thermal conductivity was compared.", "properties": {"density": {"bar": "met", "least_change_taken_as_resolved": "12%"}, "Young's modulus": {"bar": "missed, with an error in a change of 21% (23% among films), against a bar of 11% and 64% for predicting no change", "least_change_taken_as_resolved": "26%"}, "refractive index": {"bar": "missed, with an error in a change of 4.1% among films, against a bar of 3.5% and 19% for predicting no change", "least_change_taken_as_resolved": "7%"}, "dielectric constant κ": {"bar": "missed, with an error in a change of 37% (45% among films), against a bar of 15% and 90% for predicting no change", "least_change_taken_as_resolved": "57%"}, "mean bond length": {"bar": "missed, with an error in a change of 2.7% among films, against a bar of 2% and 22% for predicting no change", "least_change_taken_as_resolved": "4%"}, "mean coordination number": {"bar": "missed, with an error in a change of 13% (15% among films), against a bar of 10% and 69% for predicting no change", "least_change_taken_as_resolved": "17%"}}}, "atoms_in_the_cell": {"Ga": 11, "Hf": 5, "In": 11, "O": 63, "Sn": 10}, "density_g_per_cm3": 6.855, "youngs_modulus_gpa": 118.396, "mean_coordination": 5.568, "mean_bond_length_angstrom": 2.063, "formation_energy_ev_per_atom": -2.113, "bulk_modulus_gpa": 122.597, "shear_modulus_gpa": 44.209, "failures": [], "structure_from_the_learned_potential": {"cubic_cell_side_angstrom": 10.775, "positions_angstrom": {"Ga": [[4.579, 4.854, 4.613], [5.105, 7.768, 2.68], [8.285, 5.157, 10.452], [6.946, 10.122, 7.58], [2.093, 4.667, 6.772], [6.111, 1.682, 4.785], [10.145, 9.76, 0.887], [4.881, 4.718, 7.959], [4.036, 8.583, 10.723], [7.254, 9.883, 2.881], [10.275, 0.522, 3.543]], "Hf": [[10.435, 5.788, 7.617], [8.288, 8.352, 5.231], [6.685, 7.136, 8.193], [6.73, 2.301, 9.422], [2.838, 2.384, 4.171]], "In": [[4.265, 1.026, 7.764], [1.264, 0.715, 6.38], [10.155, 9.549, 8.263], [10.515, 3.513, 1.753], [0.812, 7.403, 10.319], [2.387, 9.995, 2.559], [8.844, 1.408, 6.517], [5.161, 4.862, 0.681], [10.178, 2.689, 9.154], [1.424, 8.51, 5.15], [4.775, 9.358, 5.44]], "O": [[8.428, 2.335, 10.764], [10.289, 7.876, 4.866], [1.25, 3.949, 8.367], [8.873, 9.946, 3.842], [6.703, 5.159, 7.6], [4.107, 9.68, 7.504], [4.77, 6.758, 7.917], [0.421, 10.66, 2.029], [8.962, 4.518, 4.213], [2.625, 8.174, 9.644], [8.298, 2.185, 8.285], [6.602, 0.849, 3.148], [5.998, 0.283, 6.003], [9.622, 4.787, 9.257], [0.511, 5.308, 2.904], [8.335, 10.106, 1.066], [3.979, 4.914, 9.588], [8.01, 9.21, 8.931], [4.795, 2.888, 4.476], [1.636, 2.984, 5.849], [8.69, 10.038, 6.604], [8.596, 6.597, 6.618], [3.189, 1.221, 2.565], [2.945, 4.351, 3.675], [1.686, 5.628, 0.499], [8.393, 7.083, 3.419], [3.876, 4.731, 6.376], [0.248, 9.603, 10.121], [3.562, 3.485, 0.999], [5.59, 8.408, 9.743], [6.221, 6.304, 1.77], [6.141, 9.008, 1.624], [0.888, 2.723, 3.335], [6.105, 0.453, 8.757], [0.687, 2.883, 0.046], [1.186, 9.382, 7.088], [1.23, 10.504, 4.415], [5.299, 2.881, 8.053], [7.441, 2.641, 5.577], [6.525, 8.666, 4.181], [4.197, 6.4, 3.604], [4.074, 9.237, 3.477], [6.675, 4.279, 10.16], [1.551, 7.782, 3.019], [9.606, 3.902, 6.703], [0.672, 5.415, 5.755], [6.623, 8.475, 6.696], [6.434, 5.315, 4.697], [3.245, 7.83, 5.75], [10.195, 7.849, 1.161], [3.173, 1.858, 9.61], [8.961, 4.976, 1.395], [3.268, 1.037, 5.861], [6.529, 3.67, 2.249], [7.678, 6.86, 10.049], [10.289, 1.567, 5.129], [9.276, 1.923, 2.583], [5.862, 1.581, 0.464], [10.266, 7.434, 8.696], [3.827, 7.278, 1.266], [1.733, 6.357, 7.791], [10.619, 0.985, 7.904], [3.475, 10.187, 0.678]], "Sn": [[2.502, 5.992, 2.457], [3.87, 1.413, 0.681], [7.276, 8.729, 10.768], [7.823, 4.61, 6.004], [2.332, 3.887, 10.118], [7.482, 2.005, 1.712], [10.73, 3.704, 4.882], [7.537, 5.293, 2.904], [3.068, 7.928, 7.738], [10.342, 7.056, 2.994]]}}, "structure_relaxed_by_dft": {"cubic_cell_side_angstrom": 10.743, "positions_angstrom": {"Ga": [[4.563, 4.846, 4.61], [5.114, 7.752, 2.68], [8.242, 5.089, 10.438], [6.905, 10.08, 7.553], [2.097, 4.644, 6.758], [6.083, 1.684, 4.78], [10.115, 9.753, 0.864], [4.885, 4.717, 7.952], [4.05, 8.551, 10.693], [7.225, 9.87, 2.836], [10.241, 0.528, 3.532]], "Hf": [[10.42, 5.761, 7.611], [8.259, 8.337, 5.199], [6.739, 7.108, 8.143], [6.696, 2.305, 9.4], [2.828, 2.372, 4.162]], "In": [[4.239, 1.014, 7.757], [1.264, 0.696, 6.354], [10.132, 9.516, 8.221], [10.47, 3.498, 1.737], [0.81, 7.383, 10.288], [2.365, 9.963, 2.543], [8.808, 1.392, 6.499], [5.094, 4.96, 0.675], [10.161, 2.68, 9.107], [1.425, 8.453, 5.144], [4.756, 9.323, 5.414]], "O": [[8.402, 2.413, 0.004], [10.251, 7.84, 4.862], [1.228, 3.934, 8.345], [8.849, 9.912, 3.81], [6.733, 5.104, 7.623], [4.106, 9.646, 7.481], [4.808, 6.725, 7.876], [0.423, 10.657, 2.005], [8.934, 4.514, 4.216], [2.629, 8.13, 9.622], [8.274, 2.184, 8.27], [6.573, 0.859, 3.142], [5.994, 0.279, 5.99], [9.597, 4.769, 9.242], [0.492, 5.289, 2.915], [8.297, 10.093, 1.032], [3.927, 4.926, 9.551], [7.984, 9.122, 8.873], [4.776, 2.893, 4.45], [1.634, 2.953, 5.844], [8.671, 10.001, 6.57], [8.552, 6.596, 6.624], [3.187, 1.21, 2.563], [2.895, 4.352, 3.704], [1.652, 5.6, 0.509], [8.36, 7.079, 3.412], [3.878, 4.706, 6.367], [0.27, 9.584, 10.073], [3.557, 3.491, 1.006], [5.59, 8.36, 9.689], [6.248, 6.341, 1.76], [6.082, 9.023, 1.569], [0.892, 2.696, 3.31], [6.089, 0.445, 8.754], [0.686, 2.85, 0.048], [1.196, 9.342, 7.068], [1.213, 10.452, 4.403], [5.267, 2.864, 8.035], [7.414, 2.643, 5.573], [6.487, 8.629, 4.125], [4.194, 6.369, 3.575], [4.046, 9.203, 3.455], [6.591, 4.269, 10.154], [1.545, 7.761, 2.983], [9.603, 3.898, 6.693], [0.684, 5.409, 5.729], [6.588, 8.445, 6.637], [6.416, 5.322, 4.714], [3.253, 7.777, 5.73], [10.139, 7.84, 1.15], [3.156, 1.851, 9.589], [8.928, 4.969, 1.418], [3.278, 1.014, 5.825], [6.481, 3.691, 2.27], [7.672, 6.809, 10.021], [10.249, 1.576, 5.114], [9.232, 1.926, 2.581], [5.851, 1.562, 0.469], [10.23, 7.411, 8.668], [3.842, 7.18, 1.23], [1.74, 6.336, 7.772], [10.588, 0.968, 7.876], [3.457, 10.155, 0.665]], "Sn": [[2.482, 5.958, 2.457], [3.863, 1.414, 0.688], [7.265, 8.668, 10.729], [7.812, 4.594, 6.003], [2.313, 3.872, 10.099], [7.438, 2.042, 1.722], [10.71, 3.701, 4.856], [7.504, 5.291, 2.919], [3.098, 7.879, 7.723], [10.303, 7.043, 2.977]]}}, "run_times": ["melt and quench on the learned potential PET-MAD-S 1.6 (with VASP's single points, to correct its pressure), 6 runs (98 to 103 atoms): 3,158 to 5,290 s each on 16 vCPUs (AMD EPYC, Intel Xeon).", "r²SCAN+rVV10 relaxation in VASP, 6 runs (98 to 103 atoms): 733 to 12,932 s each on 16 vCPUs (AMD EPYC, Intel Xeon).", "r²SCAN response to a field in VASP, 3 runs (100 to 103 atoms): 1,786 to 2,808 s each on 16 vCPUs (AMD EPYC, Intel Xeon).", "r²SCAN+rVV10 force constants in VASP, 3 runs (100 to 103 atoms): 1,766 to 2,462 s each on 16 vCPUs (AMD EPYC, Intel Xeon).", "r²SCAN+rVV10 elastic constants in VASP, 5 runs (100 to 103 atoms): 2,458 to 5,555 s each on 16 vCPUs (AMD EPYC, Intel Xeon).", "HSE06 levels in VASP, 3 runs (100 to 103 atoms): 399 to 455 s each on 16 vCPUs (AMD EPYC, Intel Xeon).", "r²SCAN optical spectrum in VASP, 3 runs (100 to 103 atoms): 2,023 to 2,535 s each on 16 vCPUs (AMD EPYC, Intel Xeon)."]}